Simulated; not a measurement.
{"formula": "ScAu2Al2", "space_group": "P4/nmm", "property": "Bader charges", "method": {"name": "r²SCAN, with Bader's analysis of the density", "program": "our DFT code", "known_error": "In our tests on over 100 crystals, our DFT code's and VASP's mean charges of an element differed by 0.01 e in the median, and by about 0.3 e at most, in perchlorates, where our DFT code's match a calculation with all the electrons."}, "notes": ["Sites are numbered by element in the order of the structure's list, and are given only where an element's atoms differ by 0.05 e or more.", "A Bader charge is not an oxidation state: in a salt it's usually smaller, and in an alloy it also counts how the atoms share the space.", "Our own script averages the atoms' charges, and gives any maximum of the density on a bond between two like atoms of a non-metal or metalloid to those atoms.", "Electrons between the atoms, as in an electride, count as an atom's unless the density has a maximum there.", "The values leave out spin–orbit coupling."], "structure": {"origin_choice": 2, "cell": {"a": 4.179, "c": 10.615}, "sites": [["Sc", "2c", 0.25, 0.25, 0.2498], ["Au", "2a", 0.75, 0.25, 0], ["Au", "2c", 0.25, 0.25, 0.6372], ["Al", "2b", 0.75, 0.25, 0.5], ["Al", "2c", 0.25, 0.25, 0.864]], "relaxed_in": "r²SCAN", "starting_structure": "a calculated one from the Alexandria database"}, "values": {"mean_charges_e": {"Sc": 1.62, "Au": -2.58, "Al": 1.77}, "charges_of_unlike_sites_e": {"Au1": -1.82, "Au2": -3.34, "Al1": 1.79, "Al2": 1.74}, "mean_basin_volumes_Å3": {"Sc": 13.1, "Au": 32.0, "Al": 7.8}}, "ground_state": {"method": "r²SCAN", "program": "our DFT code", "energy_above_hull_meV_per_atom": 82, "magnetic_order": "none"}, "run_times": {"this_property": ["Our DFT code, r²SCAN single point with Bader charges (10 atoms, 486 k-points): 32 s on 4 vCPUs (Intel Xeon)."]}}